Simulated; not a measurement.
{"formula": "Ba2Sr6Ca3", "space_group": "R-3m", "property": "surface energy and work function", "of": {"face": "(1 0 -1 1)", "termination": "Sr, with Ca at 1.34 Å, Ba at 2.34 Å, Sr at 2.67 Å, Sr at 3.34 Å, Sr at 3.69 Å, Ca at 4.01 Å and Sr at 4.68 Å beneath it as cut"}, "method": {"name": "r²SCAN on a slab", "program": "dft", "known_error": "In our r²SCAN tests on four faces of Fe and Ni, work functions were 0.25 to 1.0 eV too low, and Fe's mean surface energy matched measurement; other magnets' are untested."}, "notes": ["The slab was started in the crystal's magnetic order, and no other was tried at the face.", "The surface stress is rough: in our test on one face of a metal, it went from 0.8 to 1.9 N/m with the mesh and the thickness.", "The cut isn't flat, but goes round some atoms.", "The cut breaks 8.0 Sr–Sr (4.26 to 4.28 Å), 4.9 Ba–Sr (4.39 to 4.44 Å), 3.7 Ca–Ca (4.26 Å), 3.7 Sr–Ca (4.13 to 4.17 Å) and 2.5 Ba–Ba (4.26 Å) bonds per nm², for the two new faces together.", "The slab is bare and stoichiometric. A learned potential (PET-OMat) chose its cut and starting positions, from which r²SCAN relaxed it, with its middle held. A reconstruction may have been missed, and no other thickness was tried."], "caution": "Some of these results are doubtful; see the notes after them.", "values": {"surface_energy_J_per_m2": 0.41, "work_function_eV": 2.67, "tensile_surface_stress_averaged_over_directions_N_per_m": 0.1, "outer_atoms_move_out_from_slab_middle_A": {"Sr": -0.14}}, "structure": {"cell": {"a": 4.263, "c": 114.671}, "sites": [["Ba", "6c", 0, 0, 0.453], ["Sr", "6c", 0, 0, 0.0874], ["Sr", "6c", 0, 0, 0.1819], ["Sr", "6c", 0, 0, 0.3624], ["Ca", "3a", 0, 0, 0], ["Ca", "6c", 0, 0, 0.2753]], "relaxed_in": "r²SCAN", "starting_structure": "a calculated one from the Alexandria database", "slab": {"atoms": 66, "thickness_A": 11.1, "surface_cell": {"a": 4.26, "b": 76.49, "gamma": 90.0}}}, "ground_state": {"method": "r²SCAN", "program": "dft", "energy_above_hull_meV_per_atom": 27, "magnetic_order": "antiferromagnetic"}, "notes_on_the_results": {"notes": ["Another cut of this face, which the learned potential puts about as low or lower, wasn't calculated to the end or failed a check.", "The remaining notes are on the crystal's structure and ground state.", "DFT often gives a metal weak moments that the real one lacks, so this one's may not be real."]}, "run_times": {"this_property": ["The learned potential PET-OMat, first guess at the structure, which DFT may not use (22 atoms): 7 s on 4 vCPUs (AMD EPYC).", "The learned potential PET-OMat, screening and relaxations of candidate slabs, 4 runs: from 64 s (at most 96 atoms, 1 face) to 3.7 min (at most 96 atoms, 11 faces) on 16 vCPUs, summing to 8.6 min.", "r²SCAN relaxation in a fixed cell (22 atoms, 81 k-points, spin-polarised, cell with vacuum, 4 steps): 11 min on 16 vCPUs (Intel Xeon).", "r²SCAN relaxation in a fixed cell, 4 runs (66 atoms, 9 k-points, spin-polarised, cell with vacuum): from 11 min (4 steps) to 49 min (5 steps) on 32 vCPUs (Intel Xeon), summing to 92 min.", "r²SCAN single point, 5 runs (spin-polarised): from 5.6 min (22 atoms, 169 k-points, cell with vacuum) to 25 min (66 atoms, 13 k-points, cell with vacuum) on 16 vCPUs, summing to 65 min.", "r²SCAN single point (66 atoms, 13 k-points, spin-polarised, cell with vacuum): 15 min on 32 vCPUs (Intel Xeon).", "r²SCAN single point, with its SCF unconverged, 2 runs (66 atoms, 13 k-points, spin-polarised, cell with vacuum): 3.5 to 7.5 h each on 32 vCPUs (Intel Xeon).", "r²SCAN single point, out of memory (66 atoms, 13 k-points, spin-polarised, cell with vacuum): 4 s on 32 vCPUs (Intel Xeon).", "Together these used 433 vCPU-hours.", "These runs were for 4 cuts of its faces together."]}}